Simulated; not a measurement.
{"formula": "KC3O5N4H", "space_group": "P-1", "property": "Seebeck coefficient against doping and temperature", "of": {"carriers": "holes"}, "method": {"name": "Boltzmann equation at a constant relaxation time, on r²SCAN's bands with spin–orbit coupling", "program": "The DFT code and BoltzTraP2 26.3.1", "known_error": "In our only tests with gaps over 1 eV in r²SCAN, on three oxides and TiCoSb, whose gaps reach 2.2 eV, it fell short of all 14 measured coefficients, typically by a third."}, "notes": ["BoltzTraP2 interpolated the bands from 61 k-points that symmetry leaves distinct, and misses further points near the edges by about 1 meV.", "Each mass is that of one parabolic band with as many holes and the same conductivity or Seebeck coefficient.", "The values without an axis are for grains of all orientations side by side. In so low a symmetry the axes are the conductivity's principal ones, which are found anew at each doping and temperature.", "While one sign of carrier conducts, the coefficient depends on how the relaxation time changes with energy, and not on its length. The second set of values has scattering in proportion to the density of states, which in doped crystals missed measurements by more, nearly always falling short, and sometimes had the wrong sign.", "Doping only moves the Fermi level in the static crystal's bands, which is crude at 10²¹ per cm³. Phonon drag and polarons are left out, and whether the crystal can be so doped or so heated isn't calculated.", "The remaining notes are on the crystal's structure and ground state.", "The gap in r²SCAN is typically 20 to 30% too narrow, by our tests."], "caution": "Some of these results are doubtful; see the notes after them.", "values": {"net_doping_per_cm3": [1e+18, 1e+19, 1e+20, 1e+21], "seebeck_coefficient_microvolt_per_K": {"300 K": [774, 575, 376, 173], "600 K": [820, 621, 423, 223], "900 K": [837, 638, 440, 239]}, "seebeck_coefficient_with_scattering_by_density_of_states_microvolt_per_K": {"300 K": [789, 591, 393, 198], "600 K": [853, 655, 457, 259], "900 K": [862, 663, 465, 263]}, "seebeck_coefficient_by_axis_microvolt_per_K": {"best conducting": {"300 K": [758, 560, 360, 152], "600 K": [796, 598, 399, 204], "900 K": [832, 633, 435, 239]}, "second": {"300 K": [770, 571, 372, 171], "600 K": [828, 630, 432, 234], "900 K": [839, 640, 442, 242]}, "third": {"300 K": [844, 645, 447, 251], "600 K": [858, 659, 460, 248], "900 K": [843, 645, 445, 235]}}, "conductivity_over_relaxation_time_1e18_per_ohm_m_s": {"300 K": [0.0005, 0.005, 0.05, 0.44], "600 K": [0.00032, 0.0032, 0.032, 0.3], "900 K": [0.00025, 0.0025, 0.025, 0.24]}, "conductivity_over_relaxation_time_by_axis_1e18_per_ohm_m_s": {"best conducting": {"300 K": [0.00089, 0.0089, 0.087, 0.75], "600 K": [0.00047, 0.0047, 0.047, 0.42], "900 K": [0.00034, 0.0034, 0.034, 0.32]}, "second": {"300 K": [0.00041, 0.0041, 0.04, 0.35], "600 K": [0.00027, 0.0027, 0.027, 0.25], "900 K": [0.00021, 0.0021, 0.021, 0.2]}, "third": {"300 K": [0.00022, 0.0022, 0.022, 0.21], "600 K": [0.00023, 0.0023, 0.023, 0.23], "900 K": [0.0002, 0.002, 0.02, 0.19]}}, "fermi_level_below_the_valence_band_top_eV": {"300 K": [-0.2, -0.14, -0.08, -0.02], "600 K": [-0.43, -0.31, -0.19, -0.07], "900 K": [-0.67, -0.49, -0.31, -0.13]}, "conductivity_mass_in_electron_masses": {"300 K": [56, 56, 57, 64], "600 K": [87, 87, 88, 94], "900 K": [110, 110, 110, 120]}, "seebeck_mass_in_electron_masses": {"300 K": [8.8, 8.7, 8.6, 7.6], "600 K": [6.3, 6.2, 6.2, 5.9], "900 K": [4.8, 4.8, 4.7, 4.4]}, "highest_power_factor_over_relaxation_time_1e10_W_per_m_K2_s": {"300 K": 1.4, "600 K": 1.5, "900 K": 1.3}, "doping_at_that_power_factor_per_cm3": {"300 K": 7e+20, "600 K": 1e+21, "900 K": 1e+21}, "seebeck_coefficient_at_that_power_factor_microvolt_per_K": {"300 K": 204, "600 K": 223, "900 K": 239}, "gap_of_these_bands_eV": 2.97}, "structure": {"cell": {"a": 6.815, "b": 7.218, "c": 7.836, "alpha": 85.09, "beta": 82.54, "gamma": 65.01}, "sites": [["K", "2i", 0.1909, 0.1642, 0.4354], ["C", "2i", 0.2376, 0.1319, 0.902], ["C", "2i", 0.3903, 0.3282, 0.8403], ["C", "2i", 0.4876, 0.4552, 0.7418], ["O", "2i", 0.1611, 0.7176, 0.7737], ["O", "2i", 0.1991, 0.5404, 0.4042], ["O", "2i", 0.1983, 0.8244, 0.2863], ["O", "2i", 0.2804, 0.1776, 0.0501], ["O", "2i", 0.4222, 0.7771, 0.6247], ["N", "2i", 0.301, 0.2183, 0.7681], ["N", "2i", 0.2961, 0.6356, 0.3193], ["N", "2i", 0.3556, 0.6583, 0.7106], ["N", "2i", 0.3835, 0.3098, 0.0079], ["H", "2i", 0.1588, 0.0292, 0.9064]], "relaxed_in": "r²SCAN", "starting_structure": "a measured one from the Crystallography Open Database"}, "ground_state": {"method": "r²SCAN", "program": "dft", "energy_above_hull_meV_per_atom": 711, "magnetic_order": "none"}, "notes_on_the_results": {"notes": ["The holes are so heavy that they may hop rather than move in bands, which the calculation assumes.", "The bands have a gap of 2.97 eV, against a gap of 2.97 eV without spin–orbit coupling.", "Within 0.3 eV of their top, the valence bands have maxima at the zone-boundary point k = (0, 0.5, 0.5) (one valley), at the zone-boundary point k = (0, 0, 0.5) (one valley, 0.08 eV lower), at the zone-boundary point k = (0.5, 0, 0.5) (one valley, 0.22 eV lower) and at the zone-boundary point k = (0, 0, 0.5) (one valley, 0.27 eV lower). Here k is in the reciprocal axes of the conventional cell. Valleys with a barrier of under 15 meV between them count as one.", "The highest power factor is sought among the dopings of 10¹⁷ to 10²¹ per cm³ that give the coefficient the carriers' own sign, and leave the Fermi level within 0.5 eV of the gap. At 600 and 900 K it is still rising at one of those limits."]}, "run_times": {"this_property": ["r²SCAN+SOC single point with band energies, 2 runs (28 atoms, 36 k-points): 29 s (bands at 32 k-points) and 31 s (bands at 61 k-points) on 16 vCPUs (AMD EPYC).", "BoltzTraP2, band interpolation and Boltzmann transport (28 atoms, 11 bands, 61 irreducible k-points): 4 s on 4 vCPUs (Intel Xeon).", "BoltzTraP2, band interpolation and search for valleys (28 atoms, 11 bands, 61 irreducible k-points): 2 s on 4 vCPUs (Intel Xeon).", "Together these used 16 vCPU-minutes."]}}